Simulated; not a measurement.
{"formula": "C16H22Ce2O14P4", "space_group": "P-1", "property": "orbital make-up of the electronic states", "method": {"name": "r²SCAN+rVV10, with Löwdin's projections of the states", "program": "our DFT code", "known_error": "In our tests on 61 crystals, our DFT code and VASP agreed within 0.05 eV on a centre and 1 point on a share nine times in ten, but another choice of orbitals often changes a share by 10 to 60% of itself, and typically moves a centre by 0.1 eV, or by 0.3 for an early metal's d and 0.7 for a metal's p."}, "notes": ["Our DFT code projects the states on free atoms' orbitals, made orthogonal by Löwdin's method, and our own script averages over energy, so counts and shares are approximate.", "A shell's centre is the mean energy of the middle 80% of its filled states, over all its element's atoms, and its marks are the means around their 10% and 90% points. Its count includes its share of the bonds, so a formally empty shell has one too.", "Energies are from the valence-band top, and states are counted down to −12 eV. A shell may have gaps between its marks, so its centre is a mean and needn't be a level. Weight in a distant band can pull a mark far out, and the centre too.", "The shares of the highest filled and the lowest empty state are means over any states that are degenerate with them. Those within 0.3 eV can differ, since a flatter band nearby can outweigh that state.", "The rest of the states lies in shells that aren't named, such as most elements' outer s, or in no orbital, as between the atoms. Most metals' empty p shells aren't projected on, so their neighbours' counts and shares take in part of that weight.", "The d shell of Ce is wide enough to take in part of the neighbours' states, so its weight in the filled states can be too high.", "These states are calculated without spin–orbit coupling, which would split Ce 4f.", "The remaining notes are on the crystal's structure and ground state.", "r²SCAN leaves the 4f electron of trivalent Ce at the Fermi level, which can make an insulator a metal. A partly filled 4f shell has several states in r²SCAN, and a calculation can end in one that is up to 0.1 eV per atom above the lowest.", "r²SCAN+rVV10 can choose the wrong magnetic order, or give one to a crystal that really has none."], "caution": "Some of these results are doubtful; see the notes after them.", "structure": {"cell": {"a": 5.622, "b": 9.495, "c": 11.543, "alpha": 73.69, "beta": 80.5, "gamma": 78.71}, "sites": [["Ce", "2i", 0.1463, 0.1854, 0.4884], ["H", "2i", 0.0976, 0.6865, 0.2016], ["H", "2i", 0.1571, 0.721, 0.8522], ["H", "2i", 0.1989, 0.2351, 0.8366], ["H", "2i", 0.2158, 0.0357, 0.1577], ["H", "2i", 0.33, 0.4748, 0.1256], ["H", "2i", 0.3342, 0.6905, 0.3662], ["H", "2i", 0.3566, 0.8545, 0.3604], ["H", "2i", 0.3919, 0.3394, 0.9651], ["H", "2i", 0.4282, 0.8857, 0.0185], ["H", "2i", 0.4352, 0.7631, 0.8719], ["H", "2i", 0.4778, 0.5754, 0.6706], ["C", "2i", 0.0341, 0.4209, 0.9107], ["C", "2i", 0.0735, 0.34, 0.8136], ["C", "2i", 0.1196, 0.021, 0.0887], ["C", "2i", 0.1238, 0.9137, 0.9195], ["C", "2i", 0.1855, 0.486, 0.0703], ["C", "2i", 0.2189, 0.409, 0.9815], ["C", "2i", 0.2396, 0.9363, 0.0096], ["C", "2i", 0.2566, 0.8134, 0.8416], ["P", "2i", 0.1949, 0.4491, 0.6699], ["P", "2i", 0.322, 0.8795, 0.6786], ["O", "2i", 0.0398, 0.6003, 0.6407], ["O", "2i", 0.0829, 0.9245, 0.6186], ["O", "2i", 0.2253, 0.3582, 0.5788], ["O", "2i", 0.2394, 0.7866, 0.3713], ["O", "2i", 0.4548, 0.0152, 0.6361], ["O", "2i", 0.4606, 0.4676, 0.6882], ["O", "2i", 0.49, 0.7474, 0.6415]], "relaxed_in": "r²SCAN+rVV10", "starting_structure": "a measured one from the Crystallography Open Database"}, "values": {"filled_shells": {"Ce 5d": {"electrons_per_atom": 1.1, "centre_eV": -6.41, "lower_mark_eV": -9.1, "upper_mark_eV": -4.3}, "Ce 4f": {"electrons_per_atom": 1.2, "centre_eV": -0.39, "lower_mark_eV": -4.9, "upper_mark_eV": 0.0}, "H 1s": {"electrons_per_atom": 0.5, "centre_eV": -7.76, "lower_mark_eV": -10.9, "upper_mark_eV": -5.1}, "C 2p": {"electrons_per_atom": 2.8, "centre_eV": -6.53, "lower_mark_eV": -9.8, "upper_mark_eV": -3.2}, "P 3p": {"electrons_per_atom": 1.2, "centre_eV": -7.89, "lower_mark_eV": -9.7, "upper_mark_eV": -5.7}, "O 2p": {"electrons_per_atom": 4.9, "centre_eV": -5.85, "lower_mark_eV": -9.5, "upper_mark_eV": -4.0}}, "shares_within_0.3_eV_of_the_valence_band_top_percent": {"Ce 4f": 99}, "shares_within_0.3_eV_of_the_conduction_band_bottom_percent": {"Ce 4f": 96, "O 2p": 2, "Ce 5d": 1, "the rest": 1}, "shares_of_the_highest_filled_state_percent": {"Ce 4f": 99, "O 2p": 1}, "shares_of_the_lowest_empty_state_percent": {"Ce 4f": 96, "Ce 5d": 1, "O 2p": 1, "the rest": 1}, "other_spins_edge_below_the_valence_band_top_eV": 2.38, "other_spins_edge_above_the_conduction_band_bottom_eV": 0.4, "top_and_bottom_have_opposite_spins": false}, "ground_state": {"method": "r²SCAN+rVV10", "program": "our DFT code", "energy_above_hull_meV_per_atom": 93, "magnetic_order": "ferromagnetic", "kind_of_order_is_decided_in_this_method": false}, "notes_on_the_results": {"notes": ["What a shell has below the lowest energy that is counted, as in the 2s bands of N, O and F, is left out, so its count can be short. That limit may run through a band here, so the marks and centres of H 1s may depend on it.", "The remaining notes are on the crystal's structure and ground state.", "The magnetic order is undecided, since the lowest states are too close to rank with confidence.", "Beside the open 4f shell of trivalent Ce, the gap in r²SCAN+rVV10 usually opens at the 4f levels, and one of this size was typically a third of HSE06's in our tests."]}, "run_times": {"this_property": ["Our DFT code, r²SCAN+rVV10 single point with density of states (58 atoms, 45 k-points, 350-point k-mesh for the density of states, spin-polarised): 24 min on 16 vCPUs (AMD EPYC)."]}}